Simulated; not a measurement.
{"material": "amorphous SiO₂/largely crystalline HfO₂ with an oxide layer of 50% B and 50% In", "family": "dipole layers between amorphous silica and largely crystalline hafnia", "design": {"dopant": "B", "codopant": "In", "share": 50}, "added_cations_1e14_per_cm2": {"B": 3.63, "In": 3.63}, "method": "Learned potentials made this structure. NEP89 quenched the two films, and PET-MAD relaxed them, and then, with every mass set to 25 u, melted the middle of the stack at 5000 K, held it at 3200 K for 4.5 ps, cooled it to 1400 K in 9 ps and then to 100 K, and relaxed it. r²SCAN at 500 eV (PAW, Γ point, dipole correction) then relaxed it for up to 12 steps, towards 0.12 eV/Å. Atoms tagged 0 stayed where the potentials put them, and those tagged 2 moved as one body. The undoped stacks' and crystalline oxides' values were calculated beforehand in the DFT code, with the same PAW files. A threshold shift is the vacuum step of a blank, which is the same stack with a layer of HfO₂, less this stack's.", "check_against_measurements": "This method missed its check: for six elements, differences between mean shifts were 0.32 V off, where 0.25 was allowed and predicting no change gives 0.44. That supports a large change's direction, and not its size. The other quantities are unchecked. No measured shift was compared for B. No measured shift was compared for In.", "limits": "There is no silicon channel, gate metal or fixed charge, and the layer was put at the interface by hand. The potentials have no explicit long-range electrostatics. PET-MAD's energies favour large dipoles more than r²SCAN's do, so it probably exaggerates differences between layers. The slab's free faces can set its gap. The melt's height is fixed by an assumed volume for each oxide, which the added thickness mostly repeats.", "note": "This is one small glass. Its step scatters from glass to glass by 0.6 to 1.2 V, depending on the layer, so only the mean of many is a prediction. A state's shares are as the DFT code divides it among the atoms, and another division would give other shares.", "zero_of_the_shifts": "The blank only adds HfO₂ to HfO₂, which should shift nothing, yet its vacuum step lies 0.26 ± 0.05 V from that of the stack with no layer, for an unknown cause. So the zero of these shifts is unsure by about that much, and those from the blank were mostly more negative than the measured ones. This layer's mean shift is negative from the blank and positive from the stack with no layer, so the calculation doesn't show which way it moves a threshold.", "threshold_shift_of_all_cells_V": {"mean": -0.071, "standard_error": 0.074, "cells": 126, "mean_from_the_stack_with_no_layer": 0.189}, "r2SCAN": {"vacuum_step_hafnia_less_silica_eV": -0.09, "slab_gap_eV": 2.441, "highest_filled_state_shares": {"O": 0.95, "Si": 0.02, "Hf": 0.03, "In": 0.0, "B": 0.0}, "lowest_empty_state_shares": {"O": 0.49, "Si": 0.04, "Hf": 0.03, "In": 0.42, "B": 0.02}, "threshold_shift_V": -1.41, "largest_force_left_eV_per_angstrom": 0.097, "dopants": {"B": {"effective_coordination_number": 3.16, "oxygen_bond_angstrom": 1.398, "share_of_its_oxygens_on_Si": 0.58, "share_of_its_oxygens_on_Hf": 0.33}, "In": {"effective_coordination_number": 4.55, "oxygen_bond_angstrom": 2.115, "share_of_its_oxygens_on_Si": 0.39, "share_of_its_oxygens_on_Hf": 0.56}}, "Si_O_Si_bridges": 42, "oxygens_on_one_Si": 12, "O_O_bonds": 0}, "structure_from_the_learned_potentials": {"cell_angstrom": [10.5, 10.5, 29.0], "elements": "O Si O O O O Si O O O Si O O O Si O O Si O Si O Si O O O Si O Si Si O Si Si O O O O Si O O O O O Si O O O O O Si Si Si Si O O O O O O O O Si O O Si Si Si O O Si O Si O O Hf O Hf Hf Hf Hf O Hf O Hf Hf O O Hf O Hf O Hf O Hf O O Hf O O O Hf O Hf O O O O O O O O O O Hf O O O O O O O O O O O Hf Hf Hf O Hf O O Hf O O O O Hf O Hf O Hf O O O O O In O B B B In B O O O O In O O O O In O", "tags": "01010000100110100100010101110100001000111101111011010101101111101001001111221122122112121211222211111221222112212122211112221221111212111222212111111111111111111111", "positions_angstrom": [[2.121, 7.28, 5.314], [6.524, 8.928, 9.982], [10.264, 1.556, 8.049], [2.358, 1.667, 14.636], [2.691, 8.242, 7.804], [8.355, 8.876, 6.869], [4.831, 10.38, 6.198], [0.05, 10.174, 6.088], [5.477, 7.326, 14.292], [6.27, 8.581, 8.437], [0.687, 0.964, 6.826], [3.415, 10.175, 12.444], [1.576, 2.691, 9.89], [10.127, 7.461, 5.685], [0.522, 7.999, 13.605], [0.096, 8.623, 8.101], [5.405, 4.219, 6.464], [4.577, 5.453, 10.138], [1.073, 3.748, 7.654], [0.381, 2.865, 8.808], [3.674, 9.359, 5.62], [8.738, 3.674, 10.98], [3.021, 3.514, 5.791], [7.278, 7.697, 10.754], [0.8, 4.905, 5.33], [4.52, 4.293, 15.098], [3.315, 8.297, 15.534], [2.11, 3.043, 13.859], [0.868, 6.426, 5.898], [3.768, 4.077, 10.305], [1.425, 3.586, 6.079], [3.498, 0.993, 8.421], [4.831, 1.484, 5.724], [4.603, 10.494, 7.79], [7.324, 10.341, 10.084], [6.742, 6.724, 6.707], [9.913, 8.779, 6.639], [4.023, 2.496, 8.023], [3.49, 0.706, 10.0], [1.568, 5.091, 11.283], [8.02, 0.278, 12.514], [8.194, 5.192, 10.794], [6.857, 8.356, 6.951], [3.559, 6.658, 10.614], [1.901, 7.554, 12.586], [9.714, 3.532, 9.704], [5.714, 5.592, 11.255], [1.055, 6.288, 7.517], [2.024, 6.646, 11.165], [7.171, 6.238, 11.443], [1.317, 7.613, 8.407], [9.435, 0.193, 13.314], [0.813, 2.128, 5.676], [2.544, 6.916, 18.075], [2.126, 0.716, 7.568], [5.592, 1.058, 11.633], [2.489, 2.807, 12.28], [6.137, 9.443, 5.955], [7.701, 2.423, 10.896], [1.206, 7.39, 9.998], [4.364, 0.057, 11.204], [9.276, 3.739, 12.534], [4.334, 5.296, 16.307], [5.452, 5.758, 7.077], [7.191, 0.935, 11.296], [3.242, 7.932, 6.286], [4.287, 6.706, 6.471], [5.091, 9.148, 10.741], [4.372, 2.923, 6.48], [5.309, 5.519, 8.684], [2.335, 3.656, 10.944], [9.085, 0.357, 14.906], [6.128, 1.853, 18.09], [5.236, 8.821, 16.16], [2.603, 3.4, 21.665], [4.354, 4.814, 22.151], [4.509, 0.734, 18.425], [9.579, 3.284, 19.632], [4.353, 10.061, 22.164], [6.108, 5.926, 21.87], [6.055, 8.351, 19.474], [9.602, 3.396, 21.669], [0.853, 4.811, 22.151], [4.282, 5.743, 18.224], [2.684, 1.501, 18.128], [2.603, 0.674, 21.868], [9.579, 8.413, 19.482], [4.352, 8.687, 23.636], [7.825, 0.59, 18.298], [7.849, 3.438, 23.623], [2.559, 8.291, 19.582], [5.068, 2.816, 15.398], [9.604, 2.145, 23.252], [2.603, 8.648, 21.68], [4.35, 3.442, 23.621], [0.854, 10.059, 22.164], [10.272, 1.518, 12.894], [7.745, 7.283, 19.295], [0.62, 2.051, 19.4], [0.888, 5.789, 18.492], [4.359, 7.252, 19.852], [7.855, 4.812, 22.154], [0.853, 6.246, 23.681], [4.268, 9.78, 19.823], [4.354, 1.003, 23.681], [6.1, 3.401, 21.667], [6.101, 8.649, 21.681], [0.831, 4.52, 20.091], [9.723, 4.468, 18.003], [0.854, 1.001, 23.682], [0.856, 3.44, 23.621], [7.782, 9.751, 20.018], [2.604, 7.392, 23.26], [4.382, 2.133, 19.898], [7.859, 6.245, 23.684], [9.603, 0.668, 21.873], [6.106, 0.674, 21.87], [7.915, 4.574, 20.026], [4.212, 10.46, 16.598], [8.989, 2.728, 14.64], [0.992, 9.715, 19.952], [9.605, 5.924, 21.866], [9.602, 8.645, 21.679], [4.353, 6.247, 23.68], [6.137, 3.33, 19.549], [7.852, 10.059, 22.166], [6.104, 2.149, 23.251], [7.312, 6.283, 13.094], [2.549, 3.049, 19.537], [8.024, 2.018, 19.675], [5.503, 7.405, 17.607], [2.604, 2.15, 23.25], [1.856, 9.214, 17.244], [2.602, 5.926, 21.865], [0.836, 7.21, 19.956], [1.062, 8.519, 15.052], [8.084, 5.708, 17.903], [7.854, 1.0, 23.686], [9.605, 7.392, 23.26], [0.854, 8.687, 23.636], [6.105, 7.395, 23.262], [4.367, 4.565, 19.972], [7.849, 8.686, 23.637], [5.396, 9.868, 14.392], [9.816, 7.021, 17.957], [8.066, 5.683, 15.957], [0.919, 0.385, 18.147], [0.565, 3.548, 14.001], [8.89, 1.613, 15.482], [9.951, 2.764, 13.488], [6.102, 6.18, 13.877], [3.955, 8.492, 13.44], [2.056, 8.694, 15.997], [6.288, 9.746, 17.856], [5.656, 4.94, 14.07], [2.484, 4.422, 18.125], [10.174, 6.677, 13.641], [9.05, 5.125, 14.306], [8.639, 1.696, 16.8], [9.543, 9.946, 18.128], [6.226, 4.79, 18.165], [3.078, 4.26, 14.317], [4.288, 1.073, 14.776], [10.226, 9.299, 13.002]]}, "structure_after_r2SCAN": {"cell_angstrom": [10.5, 10.5, 29.0], "elements": "O Si O O O O Si O O O Si O O O Si O O Si O Si O Si O O O Si O Si Si O Si Si O O O O Si O O O O O Si O O O O O Si Si Si Si O O O O O O O O Si O O Si Si Si O O Si O Si O O Hf O Hf Hf Hf Hf O Hf O Hf Hf O O Hf O Hf O Hf O Hf O O Hf O O O Hf O Hf O O O O O O O O O O Hf O O O O O O O O O O O Hf Hf Hf O Hf O O Hf O O O O Hf O Hf O Hf O O O O O In O B B B In B O O O O In O O O O In O", "tags": "01010000100110100100010101110100001000111101111011010101101111101001001111221122122112121211222211111221222112212122211112221221111212111222212111111111111111111111", "positions_angstrom": [[2.121, 7.28, 5.314], [6.593, 8.924, 9.968], [10.264, 1.556, 8.049], [2.548, 1.538, 14.531], [2.691, 8.242, 7.804], [8.355, 8.876, 6.869], [4.831, 10.38, 6.198], [0.05, 10.174, 6.088], [5.558, 6.97, 14.147], [6.27, 8.581, 8.437], [0.687, 0.964, 6.826], [3.502, 10.114, 12.444], [1.64, 2.666, 9.804], [10.127, 7.461, 5.685], [0.681, 7.975, 13.523], [0.096, 8.623, 8.101], [5.405, 4.219, 6.464], [4.63, 5.451, 10.145], [1.073, 3.748, 7.654], [0.381, 2.865, 8.808], [3.674, 9.359, 5.62], [8.782, 3.645, 10.994], [3.021, 3.514, 5.791], [7.427, 7.706, 10.657], [0.8, 4.905, 5.33], [4.893, 3.927, 14.727], [3.523, 8.033, 15.243], [2.344, 2.883, 13.706], [0.868, 6.426, 5.898], [3.882, 4.047, 10.326], [1.425, 3.586, 6.079], [3.498, 0.993, 8.421], [4.831, 1.484, 5.724], [4.603, 10.494, 7.79], [7.361, 10.347, 10.072], [6.742, 6.724, 6.707], [9.913, 8.779, 6.639], [4.023, 2.496, 8.023], [3.549, 0.678, 9.996], [1.656, 4.996, 11.251], [8.151, 0.225, 12.49], [8.2, 5.128, 10.701], [6.857, 8.356, 6.951], [3.577, 6.634, 10.553], [2.043, 7.51, 12.496], [9.745, 3.511, 9.714], [5.767, 5.737, 11.231], [1.055, 6.288, 7.517], [2.054, 6.561, 11.117], [7.283, 6.256, 11.356], [1.317, 7.613, 8.407], [9.6, 0.17, 13.244], [0.813, 2.128, 5.676], [2.805, 6.578, 17.683], [2.126, 0.716, 7.568], [5.657, 1.011, 11.657], [2.606, 2.578, 12.113], [6.137, 9.443, 5.955], [7.755, 2.392, 10.941], [1.198, 7.317, 9.983], [4.424, 0.03, 11.195], [9.406, 3.733, 12.505], [4.705, 4.821, 16.01], [5.452, 5.758, 7.077], [7.264, 0.899, 11.327], [3.242, 7.932, 6.286], [4.287, 6.706, 6.471], [5.159, 9.104, 10.749], [4.372, 2.923, 6.48], [5.309, 5.519, 8.684], [2.433, 3.568, 10.889], [9.333, 0.33, 14.848], [6.429, 1.527, 17.692], [5.522, 8.502, 15.816], [2.866, 3.07, 21.283], [4.617, 4.484, 21.769], [4.773, 0.428, 18.029], [9.834, 2.943, 19.214], [4.616, 9.731, 21.782], [6.371, 5.596, 21.489], [6.276, 8.04, 19.116], [9.865, 3.066, 21.287], [1.116, 4.481, 21.769], [4.526, 5.398, 17.873], [2.944, 1.196, 17.767], [2.866, 0.344, 21.486], [9.869, 8.108, 19.131], [4.615, 8.357, 23.254], [8.096, 0.266, 18.014], [8.113, 3.109, 23.242], [2.819, 7.981, 19.181], [5.411, 2.419, 14.834], [9.867, 1.815, 22.871], [2.866, 8.318, 21.299], [4.613, 3.112, 23.24], [1.118, 9.73, 21.782], [10.401, 1.499, 12.781], [7.995, 6.993, 19.0], [0.908, 1.736, 19.105], [1.144, 5.472, 18.124], [4.604, 6.928, 19.497], [8.118, 4.482, 21.772], [1.116, 5.916, 23.3], [4.555, 9.466, 19.425], [4.617, 0.673, 23.299], [6.364, 3.072, 21.285], [6.364, 8.319, 21.299], [1.073, 4.198, 19.703], [9.97, 4.209, 17.623], [1.117, 0.672, 23.301], [1.119, 3.11, 23.24], [8.046, 9.458, 19.642], [2.867, 7.063, 22.878], [4.668, 1.81, 19.499], [8.122, 5.916, 23.302], [9.866, 0.339, 21.491], [6.369, 0.344, 21.488], [8.214, 4.261, 19.64], [4.506, 10.179, 16.186], [9.317, 2.702, 14.651], [1.216, 9.398, 19.603], [9.868, 5.594, 21.484], [9.865, 8.315, 21.298], [4.616, 5.917, 23.298], [6.414, 2.984, 19.185], [8.115, 9.729, 21.784], [6.367, 1.82, 22.87], [7.528, 6.282, 12.973], [2.821, 2.74, 19.175], [8.245, 1.696, 19.399], [5.708, 7.103, 17.264], [2.867, 1.82, 22.868], [2.247, 8.926, 17.104], [2.865, 5.596, 21.484], [1.119, 6.894, 19.578], [1.244, 8.417, 14.972], [8.319, 5.446, 17.672], [8.117, 0.67, 23.304], [9.868, 7.062, 22.878], [1.117, 8.357, 23.254], [6.368, 7.065, 22.88], [4.6, 4.228, 19.601], [8.112, 8.356, 23.256], [5.635, 9.507, 13.994], [10.076, 6.742, 17.621], [8.125, 5.665, 15.723], [1.154, 0.112, 17.827], [0.84, 3.499, 13.831], [9.28, 1.582, 15.476], [10.18, 2.734, 13.44], [6.342, 5.949, 13.726], [4.145, 8.233, 13.153], [2.344, 8.45, 15.82], [6.581, 9.424, 17.468], [6.07, 4.644, 13.788], [2.731, 4.092, 17.749], [10.347, 6.646, 13.456], [9.217, 5.123, 14.17], [9.215, 1.602, 16.824], [9.808, 9.624, 17.751], [6.494, 4.485, 17.865], [3.434, 4.053, 13.97], [4.432, 0.727, 14.365], [10.404, 9.285, 12.926]]}, "run_times": ["melt and quench of 2 cells with the learned potential PET-MAD, 64 runs (164 atoms): 2,041 to 6,182 s each on 4 vCPUs (AMD EPYC, Intel Xeon).", "r²SCAN relaxation, 128 runs (164 atoms): 115 to 1,090 s each on 16 vCPUs (AMD EPYC, Intel Xeon).", "HSE06 single point, 4 runs (164 atoms): 442 to 849 s each on 16 vCPUs (AMD EPYC, Intel Xeon)."]}